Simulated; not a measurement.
{"formula": "InNb6S8", "space_group": "P-3", "property": "electric field gradients and quadrupole couplings", "method": {"name": "r²SCAN", "program": "dft", "known_error": "In our tests on 74 crystals, 83 quadrupole couplings of various elements lay typically 10% from the measured ones, and within 25% four times in five, though small ones can be far off."}, "notes": ["The gradients are for atoms at rest. Vzz is the tensor's principal value of largest size. A coupling is the size of eQVzz/h, for the isotope's tabulated quadrupole moment Q (Stone, IAEA, INDC(NDS)-0833, 2021). A site's number counts its element's sites in the structure's order.", "Spin–orbit coupling is left out, which can move the gradients at and beside In. In our tests it moved some heavy elements' by next to nothing, and Bi's in Bi₂Se₃ by over half."], "caution": "Some of these results are doubtful; see the notes after them.", "structure": {"cell": {"a": 9.716, "c": 3.366}, "sites": [["In", "1a", 0, 0, 0], ["Nb", "6g", 0.1093, 0.4857, 0.2493], ["S", "2d", "1/3", "2/3", 0.7495], ["S", "6g", 0.0587, 0.713, 0.2515]], "relaxed_in": "r²SCAN", "starting_structure": "a guess, made by putting other elements into another crystal's structure, and relaxing or resizing it with learned potentials"}, "values": {"sites": {"In": {"Vzz_1e21_V_per_m2": -13.4, "asymmetry": 0.0, "Vzz_axis": "along c (towards a neighbouring In)", "isotope": "115In", "quadrupole_coupling_size_MHz": 251, "highest_NQR_line_MHz": 41.8}, "Nb": {"Vzz_1e21_V_per_m2": -2.93, "asymmetry": 0.65, "isotope": "93Nb", "quadrupole_coupling_size_MHz": 22.7, "highest_NQR_line_MHz": 3.65}, "S1": {"Vzz_1e21_V_per_m2": 1.69, "asymmetry": 0.0, "isotope": "33S", "quadrupole_coupling_size_MHz": 2.83, "highest_NQR_line_MHz": 1.42}, "S2": {"Vzz_1e21_V_per_m2": 1.89, "asymmetry": 0.87, "isotope": "33S", "quadrupole_coupling_size_MHz": 3.17, "highest_NQR_line_MHz": 1.78}}}, "ground_state": {"method": "r²SCAN", "program": "dft", "energy_above_hull_meV_per_atom": 0, "magnetic_order": "none"}, "notes_on_the_results": {"notes": ["At In, a coarser mesh of k-points changes the gradient by 15%.", "By Löwdin's projections, In's p orbital along the axis of Vzz holds 0.54 electrons, and the two across it 0.29 each on average. These counts move charge from anions to cations, so they compare only between sites with like neighbours, and to about 0.03 electron. In our tests such counts followed large changes of a gradient, but not always those of about 10%.", "At Nb, S1 and S2, a coarser mesh of k-points may change the gradient by up to a quarter, or by 0.04 × 10²¹ V/m² where it is small.", "Where the asymmetry is near 1, Vzz's sign and axis say little.", "The remaining notes are on the crystal's structure and ground state.", "The crystal's relaxation began in space group P3 with 15 atoms in the primitive cell, and ended within 0.03 Å of the higher symmetry of space group P-3."]}, "run_times": {"this_property": ["r²SCAN single point with electric field gradients, 2 runs (15 atoms): 12 s (375 k-points) and 25 s (768 k-points) on 16 vCPUs (AMD EPYC).", "r²SCAN single point (15 atoms, 375 k-points): 21 s on 16 vCPUs (AMD EPYC).", "Together these used 15 vCPU-minutes."]}}